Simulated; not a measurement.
{"title": "Selective deposition: the packing of a layer of BuSH [butanethiol] on bare cubic TaN(100), distorted", "series": [{"series": "Selective deposition: a layer of BuSH [butanethiol] on each surface", "what_changes": "the surface"}, {"series": "Selective deposition: a layer of each inhibitor on bare cubic TaN(100), distorted", "what_changes": "the inhibitor"}], "layer": "a layer of C₄H₉S from BuSH, held by S–Ta bonds", "equation": "BuSH → C₄H₉S* + ½ H₂", "notation": "A star marks what is bound to the surface.", "method": {"slab": "The slab was cut from the bulk crystal, with 3 atomic layers. The lowest is held at the bulk's places. The best arrangements from annealing with the learned potential PET-MAD-S were at most 0.01 eV lower in DFT. For this record DFT relaxed all but the 32 held atoms of the slab's 96 (Ta₄₈N₄₈), in a periodic cell of 12.41 by 12.41 Å at 90° (1.54 nm²) that is 25 Å high.", "dft": "Plane-wave PAW DFT, with a cutoff of 510 eV (around which the plane waves fade out), a 3×3 mesh of k-points centred on Γ, Gaussian smearing of 0.2 eV and a dipole correction. Each gas is one molecule in a box, at the same cutoff. Structures were converged on r²SCAN+rVV10's own forces, nearly always to 0.04 eV/Å, and to 0.1 unless a doubt says otherwise, by our optimiser, in which a learned potential only chooses the next point. Each energy is then a single point with a search for lower electronic states, magnetic ones included. The values in optB88-vdW, rev-vdW-DF2 and RPBE are such single points on r²SCAN+rVV10's structures, and not those methods' own minima or saddles. RPBE has no dispersion term, so can put a state that dispersion binds, as it does a large adsorbed molecule, far too high.", "form": "Its form is the product of a first reaction on the clean face: scission of its S–H bond on the face's metal atoms. Our rule on r²SCAN+rVV10's rates picked it as the likeliest to last, of the forms that were calculated. The hydrogen that it leaves on the face is taken to go as H₂, with no barrier calculated. The fragment may well go on to lose more, which this layer leaves out.", "search": "Molecules were added one at a time, from 885 starts in all, which the potential PET-MAD (PET-MAD-S 1.6, learned from r²SCAN without spin), with D3(BJ) added, relaxed and ranked. The molecules could change their sites, and evenly spaced starts were tried too. That potential would flatten this face, so its forces on the face's atoms were shifted to vanish at DFT's structure. The best were also annealed from 450 K with a second learned potential. At each listed coverage DFT took a few steps from the best few of each search, and relaxed the lowest. A lower packing may exist."}, "known_errors": ["This method's transition states missed our check against measurements: r²SCAN+rVV10 put 18 of 19, mostly of small molecules on silicon and metals, lower against the gas than experiments do, and was off by 0.38 eV on average (76% of their mean size, or 3.7 decades in a rate at 250 °C), and rev-vdW-DF2 by 0.30 eV (59%). A second check judged r²SCAN+rVV10's mean errors by pass marks that we fixed beforehand. Its measurements are mostly of small molecules, and its desorptions mostly of weakly bound ones, near 200 K. The 55 free-energy barriers to desorption from metals were 22% off, mostly too high, which passes, but is no better than guessing one value for all (rev-vdW-DF2 was 30% off, mostly too low, and misses). Without Au and Ag r²SCAN+rVV10's error is 32%, which would miss. The 31 on bare oxides and graphite were 18% off, which passes (rev-vdW-DF2 was 29% off, and misses). The 20 prefactors of desorption were 1.5 decades off, mostly too high, which only just passes, but is no better than guessing one value for all. The 16 free-energy barriers to a first reaction on metals were 26% off, mostly too low, which misses (rev-vdW-DF2 was 26% off, mostly too low, and misses). The 14 free-energy barriers to a layer's decomposition on metals were 51% off, mostly too high, which misses, and is no better than guessing one value for all (rev-vdW-DF2 was 50% off, and misses). The worst was four times too high, in a perfect layer that left its fragments no free site, and 3 more layers gave no value. The 10 chances that a precursor reacts at a collision were 4.2 decades off, too high in 8, which misses, and is no better than guessing one value for all (rev-vdW-DF2 was 4.0 decades off, too high in 8, and misses). About half of those references are our estimates from the dose that saturates a face, whereas the calculation is for its best site. The 12 chances that H₂ or CH₄ reacts at a collision with a metal were 1.6 decades off, too high in 12, which passes (rev-vdW-DF2 was 1.0 decades off, too high in 10, and passes). The 43 full layers' densities were 27% off, which misses. On metals the outcome was right for 42 of 43 molecules that react on heating, and 18 of 27 that leave whole, which misses. Another 5 of its slowest cases hadn't ended. No rate was checked for a precursor of Mo, Ru or Hf, on a native oxide, or for any precursor on a layer.", "Of 30 random early layers that were searched again, twice as hard and from another seed, 28 (nine on conductors) were compared in r²SCAN+rVV10, as the other two had since been given another form. The full layer's count changed in 10 (36%), by one molecule in seven and by two in three, so its density is rough. At the same coverage the mean energy of adding moved by 0.05 eV on average (4% of its mean size), either way. The first molecule's moved by over 0.1 eV in five, and by 0.69 eV (32%) at most.", "Real cubic TaN has vacancies. This perfect, thin slab distorts, which lifts one top N in four and lowers the energy by about 0.17 eV for each top Ta. That pattern is this cell's, not a measured one, and an adsorbate can change it.", "Every molecule takes one form, that of the first on the clean face, and counts only if it lies about as close to the face as that. Later reactions, such as further bonds to the face or cross-links, are left out, as are the barriers to adding each molecule. The cell holds a whole number of molecules, so the density comes in steps of 0.65 per nm². A real layer has disorder and gaps that so small a cell can't show.", "Energies are electronic ones, extrapolated to no smearing, with no zero-point, thermal or entropy terms and no spin–orbit coupling. They hold for this slab and coverage, and the slab's size wasn't varied for this case.", "These are calculated steps on ideal slabs, and no forecast of whether or where a film grows, even where the methods agree. A rule that we built on such steps called 22 of 50 published cases of selective deposition rightly (44%), where always saying “no selectivity” gets 25.", "The TaN(100) slab isn't in its lowest form. The values here count from the slab as it was prepared, unless they say otherwise. We didn't test whether a state has taken a lower form.", "Our TaN(100) has only three planes, which may be too few. "], "doubts": ["Some of these results are doubtful; see the notes after them."], "coverages": {"about": "An energy of adding is the equation's, for each molecule that was added since the row before, and is negative where that is favourable. Heights are those of each molecule's top atom above the clean face's four highest heavy atoms. The hidden share and the widest opening (a circle's diameter) are of the molecules' van der Waals spheres, seen from straight above. The spacing is the mean distance to the nearest molecule's foot. Charges are Bader's, for each molecule's largest fragment. All but the energies are r²SCAN+rVV10's.", "in_order": [{"molecules": 0, "per_nm2": 0.0, "dipole_e_Å": 0.33, "cell's_moment_muB": 0.1, "work_function_eV": 3.34}, {"molecules": 1, "per_nm2": 0.6, "bonds_to_the_face": {"S–Ta": {"for_each_molecule": 2.0, "mean_Å": 2.61}}, "heights_Å": [4.0], "spacing_Å": 12.4, "hidden_share": 0.21, "widest_opening_Å": 9.8, "charge_e": -0.59, "dipole_e_Å": 0.46, "cell's_moment_muB": 0.6, "work_function_eV": 3.21}, {"molecules": 2, "per_nm2": 1.3, "bonds_to_the_face": {"S–Ta": {"for_each_molecule": 1.5, "mean_Å": 2.55}}, "heights_Å": [4.0, 4.4], "spacing_Å": 5.5, "hidden_share": 0.43, "widest_opening_Å": 5.4, "charge_e": -0.58, "dipole_e_Å": 0.37, "cell's_moment_muB": 0.3, "work_function_eV": 3.28}, {"molecules": 4, "per_nm2": 2.6, "bonds_to_the_face": {"S–Ta": {"for_each_molecule": 1.2, "mean_Å": 2.53}}, "heights_Å": [3.8, 4.0, 4.4, 4.7], "spacing_Å": 5.6, "hidden_share": 0.85, "widest_opening_Å": 1.9, "charge_e": -0.57, "dipole_e_Å": 0.39, "cell's_moment_muB": 1.2, "work_function_eV": 3.23}, {"molecules": 5, "per_nm2": 3.2, "bonds_to_the_face": {"S–Ta": {"for_each_molecule": 1.2, "mean_Å": 2.5}}, "heights_Å": [4.1, 4.2, 5.0, 6.7, 7.1], "spacing_Å": 4.1, "hidden_share": 0.88, "widest_opening_Å": 2.1, "charge_e": -0.54, "dipole_e_Å": 0.12, "cell's_moment_muB": 1.7, "work_function_eV": 3.55}, {"molecules": 7, "per_nm2": 4.5, "bonds_to_the_face": {"S–Ta": {"for_each_molecule": 2.0, "mean_Å": 2.62}}, "heights_Å": [4.4, 6.3, 6.7, 6.8, 6.8, 6.9, 6.9], "spacing_Å": 4.3, "hidden_share": 0.98, "widest_opening_Å": 0.9, "charge_e": -0.52, "dipole_e_Å": 0.1, "cell's_moment_muB": 0.9, "work_function_eV": 3.28}, {"molecules": 8, "per_nm2": 5.2, "is": "the full layer", "bonds_to_the_face": {"S–Ta": {"for_each_molecule": 2.0, "mean_Å": 2.61}}, "heights_Å": [6.9, 6.9, 6.9, 6.9, 6.9, 6.9, 6.9, 6.9], "spacing_Å": 4.3, "hidden_share": 1.0, "widest_opening_Å": 0.0, "charge_e": -0.51, "dipole_e_Å": -0.04, "work_function_eV": 3.38}, {"molecules": 9, "per_nm2": 5.8, "is": "one more than the full layer", "bonds_to_the_face": {"S–Ta": {"for_each_molecule": 1.9, "mean_Å": 2.58}}, "heights_Å": [6.8, 6.9, 7.1, 7.2, 7.2, 7.3, 7.5, 7.9, 7.9], "spacing_Å": 3.7, "hidden_share": 1.0, "widest_opening_Å": 0.5, "charge_e": -0.51, "dipole_e_Å": 0.25, "cell's_moment_muB": 0.9, "work_function_eV": 3.08}]}, "full_layer": {"criterion": "By our own criterion the layer is full once further molecules would each gain over 1.4 eV less than the first, on average. That is, roughly and within bounds of our own, how much more weakly a molecule could bind and still be taken up and stay at 200 °C.", "molecules": 8, "per_nm2": 5.2, "count_by_each_method_among_the_listed_coverages": {"r²SCAN+rVV10": 8, "rev-vdW-DF2": 8, "optB88-vdW": 8, "RPBE": 8}}, "values": [{"quantity": "the energy of adding the first molecule", "eV": {"r²SCAN+rVV10": -2.35, "rev-vdW-DF2": -2.06, "optB88-vdW": -2.18, "RPBE": -0.9}, "agreement": "The slab's 3 methods with dispersion agree on the sign, and span 0.29 eV, or 12% of r²SCAN+rVV10's value. RPBE, without dispersion, has the same sign as r²SCAN+rVV10."}, {"quantity": "the mean energy of adding a molecule, up to the full layer", "eV": {"r²SCAN+rVV10": -2.3, "rev-vdW-DF2": -2.14, "optB88-vdW": -2.34, "RPBE": -0.82}, "agreement": "The slab's 3 methods with dispersion agree on the sign, and span 0.20 eV, or 9% of r²SCAN+rVV10's value. RPBE, without dispersion, has the same sign as r²SCAN+rVV10."}], "notes": ["optB88-vdW's values are less sure, since the program warned of the cell with 5 molecules, the cell with 7 molecules and the cell with 9 molecules (density in vacuum).", "In optB88-vdW the atoms' moments differ much from r²SCAN+rVV10's in the clean slab, the cell with 1 molecule, the cell with 2 molecules, the cell with 4 molecules, the cell with 5 molecules and the layer with a hole.", "rev-vdW-DF2's values are less sure, since the program warned of the cell with 5 molecules, the cell with 7 molecules, the cell with 9 molecules and the layer with a hole (density in vacuum).", "In rev-vdW-DF2 the atoms' moments differ much from r²SCAN+rVV10's in the clean slab, the cell with 1 molecule, the cell with 2 molecules, the cell with 4 molecules, the cell with 5 molecules and the layer with a hole.", "RPBE's values are less sure, since the program warned of the cell with 5 molecules, the cell with 7 molecules, the cell with 8 molecules, the cell with 9 molecules and the layer with a hole (density in vacuum).", "In RPBE the atoms' moments differ much from r²SCAN+rVV10's in the clean slab, the cell with 1 molecule, the cell with 2 molecules, the cell with 4 molecules and the cell with 5 molecules."], "structure": {"about": "The full layer as r²SCAN+rVV10 relaxed it, in Å, without the hydrogens on carbon. The vacuum lies along +z.", "cell_in_the_plane": [[12.41, 0.0], [0.0, 12.41]], "molecules": ["C 4.60 9.01 17.12; C 5.46 8.74 15.89; C 5.35 9.84 14.84; C 6.24 9.60 13.64; S 6.23 11.07 12.56", "C 7.70 -0.30 17.09; C 8.57 -0.54 15.86; C 8.46 0.59 14.84; C 9.37 0.36 13.64; S 9.33 1.81 12.52", "C 4.60 2.80 17.12; C 5.46 2.53 15.89; C 5.35 3.63 14.84; C 6.24 3.39 13.64; S 6.23 4.86 12.56", "C 7.70 5.90 17.09; C 8.57 5.67 15.86; C 8.46 6.79 14.84; C 9.37 6.57 13.64; S 9.33 8.01 12.52", "C -1.60 9.01 17.12; C -0.74 8.74 15.89; C -0.85 9.84 14.84; C 0.04 9.59 13.64; S 0.03 11.06 12.56", "C 1.50 -0.31 17.09; C 2.37 -0.54 15.86; C 2.26 0.59 14.84; C 3.16 0.36 13.64; S 3.12 1.81 12.53", "C -1.60 2.80 17.12; C -0.74 2.53 15.89; C -0.85 3.63 14.84; C 0.04 3.39 13.64; S 0.02 4.86 12.56", "C 1.50 5.90 17.09; C 2.37 5.66 15.86; C 2.26 6.79 14.84; C 3.16 6.57 13.64; S 3.12 8.01 12.53"], "atoms_of_the_face_that_they_are_bonded_to": "Ta 4.81 4.74 10.37; Ta 4.50 7.72 10.33; Ta 4.81 10.94 10.37; Ta 4.50 1.51 10.33; Ta 7.60 4.73 10.36; Ta 7.90 7.71 10.33; Ta 7.60 10.93 10.36; Ta 7.90 1.51 10.33; Ta 11.01 4.73 10.37; Ta 10.71 7.72 10.33; Ta 11.01 10.94 10.37; Ta 10.71 1.51 10.33; Ta 1.40 4.72 10.36; Ta 1.70 7.71 10.33; Ta 1.40 10.93 10.36; Ta 1.70 1.51 10.33"}, "notes_on_the_results": {"doubts": ["The program warned of the clean slab (uncompensated moments).", "The program warned of the cell with 4 molecules (changed order).", "The program warned of the cell with 5 molecules (density in vacuum).", "The program warned of the cell with 9 molecules (density in vacuum).", "The metal is weakly magnetic at some coverages and not at others, which may be the functional's or the k-mesh's doing."]}, "run_times": ["search for a layer's packing with the learned potential PET-MAD and D3(BJ), 13 runs (110 to 278 atoms): 351 to 1,983 s each on 32 vCPUs (AMD EPYC).", "r²SCAN+rVV10 relaxation, with the learned potential PET-MAD choosing the steps, 4 runs (96 to 222 atoms): 139 to 1,315 s each on 16 vCPUs (AMD EPYC, Intel Xeon).", "r²SCAN+rVV10 single point, with a search for lower electronic states, 14 runs (96 to 278 atoms): 899 to 7,278 s each on 32 vCPUs (AMD EPYC, Intel Xeon).", "anneals by molecular dynamics, and relaxations with a learned potential, and not DFT, 11 runs (110 to 278 atoms): 61 to 143 s each on one shared H100.", "r²SCAN+rVV10 start of a relaxation, with the learned potential PET-MAD choosing the steps, 35 runs (110 to 222 atoms): 564 to 2,586 s each on 16 vCPUs (AMD EPYC, Intel Xeon).", "r²SCAN+rVV10 start of a relaxation, with the learned potential PET-MAD choosing the steps, 20 runs (236 to 278 atoms): 503 to 980 s each on 32 vCPUs (AMD EPYC, Intel Xeon).", "r²SCAN+rVV10 relaxation, with the learned potential PET-MAD choosing the steps, 3 runs (236 to 278 atoms): 367 to 827 s each on 32 vCPUs (AMD EPYC, Intel Xeon).", "r²SCAN+rVV10 relaxation of a molecule in the DFT code, with the learned potential PET-MAD choosing the steps, 2 runs (2 to 15 atoms): 13 to 36 s each on 8 vCPUs (AMD EPYC).", "r²SCAN+rVV10 single point of a molecule in the DFT code, with a search for lower electronic states, 2 runs (2 to 15 atoms): 14 to 39 s each on 8 vCPUs (AMD EPYC).", "search for a layer's weakest molecule with the learned potential PET-MAD and D3(BJ) (208 atoms): 110 s on 16 vCPUs (AMD EPYC).", "rev-vdW-DF2 single point, with a search for lower electronic states, 9 runs (96 to 222 atoms): 415 to 1,167 s each on 32 vCPUs (AMD EPYC, Intel Xeon).", "optB88-vdW single point, with a search for lower electronic states, 9 runs (96 to 222 atoms): 375 to 1,280 s each on 32 vCPUs (AMD EPYC, Intel Xeon).", "RPBE single point, with a search for lower electronic states, 9 runs (96 to 222 atoms): 368 to 1,774 s each on 32 vCPUs (AMD EPYC, Intel Xeon).", "rev-vdW-DF2 single point of a molecule in the DFT code, with a search for lower electronic states, 2 runs (2 to 15 atoms): 14 to 28 s each on 8 vCPUs (AMD EPYC).", "optB88-vdW single point of a molecule in the DFT code, with a search for lower electronic states, 2 runs (2 to 15 atoms): 14 to 29 s each on 8 vCPUs (AMD EPYC).", "RPBE single point of a molecule in the DFT code, with a search for lower electronic states, 2 runs (2 to 15 atoms): 7 to 17 s each on 8 vCPUs (AMD EPYC)."]}